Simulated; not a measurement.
{"formula": "Mg2Au5Ge", "space_group": "Cmmm", "property": "Mössbauer parameters", "of": {"nucleus": "197Au"}, "method": {"name": "r²SCAN", "program": "dft", "known_error": "Those of linear gold(I) were 11 to 38% too small, and those of square-planar gold(III) up to 1.9 mm/s off, most of all where the measured one is near zero."}, "notes": ["Spin–orbit coupling is left out, which can move the gradients at and beside Au. In our tests it moved some heavy elements' by next to nothing, and Bi's in Bi₂Se₃ by over half.", "Where the asymmetry is near 1, the signs and Vzz's axis say little."], "structure": {"cell": {"a": 7.904, "b": 8.402, "c": 4.203}, "sites": [["Mg", "4i", 0, 0.2646, 0], ["Au", "2c", 0.5, 0, 0.5], ["Au", "4f", 0.25, 0.25, 0.5], ["Au", "4g", 0.2374, 0, 0], ["Ge", "2d", 0, 0, 0.5]], "relaxed_in": "r²SCAN", "starting_structure": "a calculated one from the Alexandria database"}, "values": {"sites": {"Au1": {"isomer_shift_mm_per_s": null, "quadrupole_splitting_mm_per_s": 0.71, "Vzz_1e21_V_per_m2": 6.36, "asymmetry": 0.52, "Vzz_axis": "along c"}, "Au2": {"isomer_shift_mm_per_s": null, "quadrupole_splitting_mm_per_s": -1.17, "Vzz_1e21_V_per_m2": -9.8, "asymmetry": 0.91, "Vzz_axis": "at 17° to its shortest bond (to Au)"}, "Au3": {"isomer_shift_mm_per_s": null, "quadrupole_splitting_mm_per_s": 0.77, "Vzz_1e21_V_per_m2": 6.37, "asymmetry": 0.97}}}, "ground_state": {"method": "r²SCAN", "program": "dft", "energy_above_hull_meV_per_atom": 93, "magnetic_order": "none"}, "notes_on_the_results": {"notes": ["The parameters are for atoms at rest. Velocities are for the γ ray of 77.3 keV. The splitting has the sign of eQVzz, for the ground level's tabulated quadrupole moment Q of +547 mb (Stone, IAEA, INDC(NDS)-0833, 2021). A site's number counts its element's sites in the structure's order.", "At Au1 the isomer shift comes out as +1.19 mm/s.", "At Au2 the isomer shift comes out as +1.97 mm/s.", "At Au3 the isomer shift comes out as +1.92 mm/s.", "At Au3 the asymmetry is so near 1 that the quadrupole splitting and Vzz have no sign.", "By Löwdin's projections in the DFT code, Au1's d orbitals hold 9.78 electrons, and dxy + dx²−y² − (dxz + dyz)/2 − dz² is −0.02, with z along the axis of Vzz; Au2's d orbitals hold 9.75 electrons, and dxy + dx²−y² − (dxz + dyz)/2 − dz² is −0.01, with z along the axis of Vzz; Au3's d orbitals hold 9.75 electrons, and dxy + dx²−y² − (dxz + dyz)/2 − dz² is 0.00, with z along the axis of Vzz. These counts move charge from anions to cations, so they compare only between sites with like neighbours, and to about 0.03 electron. A positive imbalance makes Vzz more positive, but uneven p orbitals, which aren't counted, often outweigh it.", "The isomer shift is against a source in Pt, from the density at the nucleus by a straight line that is fitted to the measured shifts of 12 sites. It misses those by nearly a fifth of their range, so the shift isn't given as a value."]}, "run_times": {"this_property": ["r²SCAN single point with electric field gradients (8 atoms, 2,744 k-points): 2.4 min on 4 vCPUs (Intel Xeon).", "r²SCAN single point with electric field gradients on a coarser k-mesh as a check (8 atoms, 1,280 k-points): 80 s on 4 vCPUs (Intel Xeon).", "r²SCAN single point (8 atoms, 700 k-points): 27 s on 4 vCPUs (AMD EPYC).", "Together these used 17 vCPU-minutes."]}}